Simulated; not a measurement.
{"formula": "Ho3GaS6", "space_group": "Cmc2_1", "property": "Bader charges", "method": {"name": "r²SCAN, with Bader's analysis of the density", "program": "our DFT code", "known_error": "In our tests on ten compounds of lanthanides with 4f in the core, our DFT code's charge on the lanthanide was 0.03 to 0.08 e higher than VASP's, and no other element's differed by more."}, "notes": ["Sites are numbered by element in the order of the structure's list, and are given only where an element's atoms differ by 0.05 e or more.", "A Bader charge is not an oxidation state: in a salt it's usually smaller, and in an alloy it also counts how the atoms share the space.", "Our own script averages the atoms' charges, and gives any maximum of the density on a bond between two like atoms of a non-metal or metalloid to those atoms.", "The remaining notes are on the crystal's structure and ground state.", "Ho is calculated as trivalent, with its 4f electrons held in the core, so their moment and levels are left out. Its PAW file is pslibrary's, regenerated with an added f projector that was set by agreement with VASP.", "The gap in r²SCAN is usually too narrow, but the 4f levels that are left out, above all Pr's and Tb's, can really lie inside a wide gap, and make the real one narrower still."], "values": {"mean_charges_e": {"Ho": 1.99, "Ga": 1.31, "S": -1.21}, "charges_of_unlike_sites_e": {"S1": -1.15, "S2": -1.22, "S3": -1.29, "S4": -1.17}, "mean_basin_volumes_Å3": {"Ho": 15.4, "Ga": 12.8, "S": 27.6}}, "structure": {"cell": {"a": 10.622, "b": 13.193, "c": 6.415}, "sites": [["Ho", "4a", 0, 0.0978, 0], ["Ho", "8b", 0.1848, 0.4006, 0.0896], ["Ga", "4a", 0, 0.299, 0.626], ["S", "4a", 0, 0.2826, 0.275], ["S", "4a", 0, 0.4595, 0.7714], ["S", "8b", 0.1627, 0.0307, 0.2936], ["S", "8b", 0.1656, 0.2325, 0.8054]], "relaxed_in": "r²SCAN", "starting_structure": "a calculated one from the Materials Project"}, "ground_state": {"method": "r²SCAN", "program": "our DFT code", "energy_above_hull_meV_per_atom": 0, "magnetic_order_without_4f_moments": "none"}, "run_times": {"this_property": ["Our DFT code, r²SCAN single point with Bader charges (20 atoms, 90 k-points): 51 s on 4 vCPUs (AMD EPYC)."]}}